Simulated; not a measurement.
{"series": "Responses to fields and strains: GaN with 8 Ca on cation sites and 8 Zr on cation sites, in a cell of 48 formula units, as a film", "what_changes": "the strain", "about": "These values are gathered from the members' own records, and the series may have further members that aren't given here. A pair of members is compared in the methods that have both. The methods disagree on it if two put it in opposite orders, each by more than any stated margin, and it's otherwise too close to tell if one is within that margin. Signs are counted likewise. A percentage is null where the mean size is within the margin. Agreement between methods doesn't show that they're right.", "quantities": [{"quantity": "the wurtzite phase's static permittivity along c", "methods_and_checks": ["DFT, for one domain at 0 K, from structures that the learned potential PET-MAD proposed. Each functional has its own relaxations. Against measurements, the static permittivity of stress-free cells in r²SCAN+rVV10 had errors of +0 to +1% (2 values) in GaN."], "members": [{"member": "-2%", "r²SCAN+rVV10": 13.24, "r²SCAN": 13.41, "PBEsol": 14.01, "LDA": 13.53}, {"member": "0%", "r²SCAN+rVV10": 14.35, "r²SCAN": 14.63, "PBEsol": 15.21, "LDA": 14.66}, {"member": "2%", "r²SCAN+rVV10": 15.4, "r²SCAN": 15.64, "PBEsol": 16.53, "LDA": 16.01}], "agreement": {"margin": 0.05, "all methods": {"on_each_member's_sign": {"agree": 3, "disagree": 0}, "on_each_pair's_order": {"agree": 3, "disagree": 0}}, "r²SCAN against r²SCAN+rVV10": {"on_each_member's_sign": {"agree": 3, "disagree": 0}, "on_each_pair's_order": {"agree": 3, "disagree": 0}, "mean_difference": 0.23, "mean_absolute_difference_as_percent_of_the_mean_size": 1.6, "mean_absolute_difference_in_changes_between_members_as_percent_of_their_mean_size": 5.1}, "PBEsol against r²SCAN+rVV10": {"on_each_member's_sign": {"agree": 3, "disagree": 0}, "on_each_pair's_order": {"agree": 3, "disagree": 0}, "mean_difference": 0.92, "mean_absolute_difference_as_percent_of_the_mean_size": 6.4, "mean_absolute_difference_in_changes_between_members_as_percent_of_their_mean_size": 16.7}, "LDA against r²SCAN+rVV10": {"on_each_member's_sign": {"agree": 3, "disagree": 0}, "on_each_pair's_order": {"agree": 3, "disagree": 0}, "mean_difference": 0.403, "mean_absolute_difference_as_percent_of_the_mean_size": 2.8, "mean_absolute_difference_in_changes_between_members_as_percent_of_their_mean_size": 14.8}}}, {"quantity": "the wurtzite phase's e33, in C/m²", "methods_and_checks": ["DFT, for one domain at 0 K, from structures that the learned potential PET-MAD proposed. Each functional has its own relaxations. This quantity wasn't checked against measurements in GaN."], "members": [{"member": "-2%", "r²SCAN+rVV10": 0.93, "r²SCAN": 0.83, "PBEsol": 0.89, "LDA": 0.99}, {"member": "0%", "r²SCAN+rVV10": 1.5, "r²SCAN": 1.37, "PBEsol": 1.48, "LDA": 1.63}, {"member": "2%", "r²SCAN+rVV10": 1.96, "r²SCAN": 1.83, "PBEsol": 1.99, "LDA": 2.16}], "agreement": {"margin": 0.015, "all methods": {"on_each_member's_sign": {"agree": 3, "disagree": 0}, "on_each_pair's_order": {"agree": 3, "disagree": 0}}, "r²SCAN against r²SCAN+rVV10": {"on_each_member's_sign": {"agree": 3, "disagree": 0}, "on_each_pair's_order": {"agree": 3, "disagree": 0}, "mean_difference": -0.12, "mean_absolute_difference_as_percent_of_the_mean_size": 8.2, "mean_absolute_difference_in_changes_between_members_as_percent_of_their_mean_size": 2.9}, "PBEsol against r²SCAN+rVV10": {"on_each_member's_sign": {"agree": 3, "disagree": 0}, "on_each_pair's_order": {"agree": 3, "disagree": 0}, "mean_difference": -0.01, "mean_absolute_difference_as_percent_of_the_mean_size": 2.1, "mean_absolute_difference_in_changes_between_members_as_percent_of_their_mean_size": 6.8}, "LDA against r²SCAN+rVV10": {"on_each_member's_sign": {"agree": 3, "disagree": 0}, "on_each_pair's_order": {"agree": 3, "disagree": 0}, "mean_difference": 0.13, "mean_absolute_difference_as_percent_of_the_mean_size": 8.9, "mean_absolute_difference_in_changes_between_members_as_percent_of_their_mean_size": 13.6}}}, {"quantity": "the wurtzite phase's d33 with its plane clamped, in pm/V", "methods_and_checks": ["DFT, for one domain at 0 K, from structures that the learned potential PET-MAD proposed. Each functional has its own relaxations. This quantity wasn't checked against measurements in GaN."], "members": [{"member": "-2%", "r²SCAN+rVV10": 3.6, "r²SCAN": 3.27, "PBEsol": 3.63, "LDA": 3.8}, {"member": "0%", "r²SCAN+rVV10": 6.95, "r²SCAN": 6.38, "PBEsol": 7.24, "LDA": 7.6}, {"member": "2%", "r²SCAN+rVV10": 10.47, "r²SCAN": 9.79, "PBEsol": 11.46, "LDA": 11.85}], "agreement": {"margin": 0.05, "all methods": {"on_each_member's_sign": {"agree": 3, "disagree": 0}, "on_each_pair's_order": {"agree": 3, "disagree": 0}}, "r²SCAN against r²SCAN+rVV10": {"on_each_member's_sign": {"agree": 3, "disagree": 0}, "on_each_pair's_order": {"agree": 3, "disagree": 0}, "mean_difference": -0.527, "mean_absolute_difference_as_percent_of_the_mean_size": 7.5, "mean_absolute_difference_in_changes_between_members_as_percent_of_their_mean_size": 5.1}, "PBEsol against r²SCAN+rVV10": {"on_each_member's_sign": {"agree": 3, "disagree": 0}, "on_each_pair's_order": {"agree": 3, "disagree": 0}, "mean_difference": 0.437, "mean_absolute_difference_as_percent_of_the_mean_size": 6.2, "mean_absolute_difference_in_changes_between_members_as_percent_of_their_mean_size": 14.0}, "LDA against r²SCAN+rVV10": {"on_each_member's_sign": {"agree": 3, "disagree": 0}, "on_each_pair's_order": {"agree": 3, "disagree": 0}, "mean_difference": 0.743, "mean_absolute_difference_as_percent_of_the_mean_size": 10.6, "mean_absolute_difference_in_changes_between_members_as_percent_of_their_mean_size": 17.2}}}, {"quantity": "the wurtzite phase's thickness coupling kt², in %", "methods_and_checks": ["DFT, for one domain at 0 K, from structures that the learned potential PET-MAD proposed. Each functional has its own relaxations. This quantity wasn't checked against measurements in GaN."], "members": [{"member": "-2%", "r²SCAN+rVV10": 2.8, "r²SCAN": 2.2, "PBEsol": 2.5, "LDA": 3.0}, {"member": "0%", "r²SCAN+rVV10": 7.6, "r²SCAN": 6.3, "PBEsol": 7.4, "LDA": 8.7}, {"member": "2%", "r²SCAN+rVV10": 13.1, "r²SCAN": 11.4, "PBEsol": 13.5, "LDA": 15.3}], "agreement": {"margin": 0.15, "all methods": {"on_each_member's_sign": {"agree": 3, "disagree": 0}, "on_each_pair's_order": {"agree": 3, "disagree": 0}}, "r²SCAN against r²SCAN+rVV10": {"on_each_member's_sign": {"agree": 3, "disagree": 0}, "on_each_pair's_order": {"agree": 3, "disagree": 0}, "mean_difference": -1.2, "mean_absolute_difference_as_percent_of_the_mean_size": 15.3, "mean_absolute_difference_in_changes_between_members_as_percent_of_their_mean_size": 10.7}, "PBEsol against r²SCAN+rVV10": {"on_each_member's_sign": {"agree": 3, "disagree": 0}, "on_each_pair's_order": {"agree": 3, "disagree": 0}, "mean_difference": -0.0333, "mean_absolute_difference_as_percent_of_the_mean_size": 3.8, "mean_absolute_difference_in_changes_between_members_as_percent_of_their_mean_size": 6.8}, "LDA against r²SCAN+rVV10": {"on_each_member's_sign": {"agree": 3, "disagree": 0}, "on_each_pair's_order": {"agree": 3, "disagree": 0}, "mean_difference": 1.17, "mean_absolute_difference_as_percent_of_the_mean_size": 14.9, "mean_absolute_difference_in_changes_between_members_as_percent_of_their_mean_size": 19.4}}}, {"quantity": "the wurtzite phase's C33, in GPa", "methods_and_checks": ["DFT, for one domain at 0 K, from structures that the learned potential PET-MAD proposed. Each functional has its own relaxations. Against measurements, the stiffness of stress-free cells in r²SCAN+rVV10 had errors of −2 to +5% (5 values) in GaN."], "members": [{"member": "-2%", "r²SCAN+rVV10": 257.0, "r²SCAN": 255.0, "PBEsol": 245.0, "LDA": 260.0}, {"member": "0%", "r²SCAN+rVV10": 216.0, "r²SCAN": 215.0, "PBEsol": 204.0, "LDA": 214.0}, {"member": "2%", "r²SCAN+rVV10": 187.0, "r²SCAN": 186.0, "PBEsol": 174.0, "LDA": 182.0}], "agreement": {"margin": 1.5, "all methods": {"on_each_member's_sign": {"agree": 3, "disagree": 0}, "on_each_pair's_order": {"agree": 3, "disagree": 0}}, "r²SCAN against r²SCAN+rVV10": {"on_each_member's_sign": {"agree": 3, "disagree": 0}, "on_each_pair's_order": {"agree": 3, "disagree": 0}, "mean_difference": -1.33, "mean_absolute_difference_as_percent_of_the_mean_size": 0.6, "mean_absolute_difference_in_changes_between_members_as_percent_of_their_mean_size": 1.4}, "PBEsol against r²SCAN+rVV10": {"on_each_member's_sign": {"agree": 3, "disagree": 0}, "on_each_pair's_order": {"agree": 3, "disagree": 0}, "mean_difference": -12.3, "mean_absolute_difference_as_percent_of_the_mean_size": 5.6, "mean_absolute_difference_in_changes_between_members_as_percent_of_their_mean_size": 1.4}, "LDA against r²SCAN+rVV10": {"on_each_member's_sign": {"agree": 3, "disagree": 0}, "on_each_pair's_order": {"agree": 3, "disagree": 0}, "mean_difference": -1.33, "mean_absolute_difference_as_percent_of_the_mean_size": 1.5, "mean_absolute_difference_in_changes_between_members_as_percent_of_their_mean_size": 11.4}}}]}